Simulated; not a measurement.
{"formula": "ErSCl", "space_group": "Pmmn", "property": "phonon spectrum", "method": {"name": "harmonic phonons by finite displacements in r²SCAN+rVV10", "program": "Our DFT code for the forces and phonopy 4.13 for the interpolation, with our own scripts for the force constants and sums", "known_error": "In our tests of r²SCAN on insulators without moments, the highest optical frequency at Γ, without any longitudinal shift, was typically 1.3% from the measured one (91 crystals) and the entropy at 298 K 1.2% (62), with nine in ten within about 6 and 4%, but one soft polar mode was 30% too low."}, "notes": ["The force constants are from frozen waves at 9 distinct wavevectors, on a superlattice that is at least 13 Å across.", "The LO–TO splitting is from Born charges and ε∞ found by perturbation theory in our DFT code with r²SCAN.", "The optical frequencies at Γ are without the shift of the longitudinal modes.", "The sums over the modes are given whether or not the crystal survives to each temperature, and leave out anharmonicity and thermal expansion.", "The sums also lack the part of the 4f electrons that are held in the core.", "An instability between the calculated wavevectors could be missed, as could a weak one to a uniform strain.", "The Debye temperature is that of a Debye spectrum with the same mean frequency, and can lie far from the usual one, which rests on the sound waves.", "The dispersion's lines are in the reciprocal axes of the conventional cell, and run from Γ up to the wave that doubles the primitive cell. A point with * is interpolated, which is least sure for the lowest branches, and can make a real mode imaginary. At ζ = 0 the longitudinal modes have their shift for that direction.", "Wavevectors q are in the reciprocal axes of the conventional cell.", "Our tests of these vibrations against measurement had no crystal with a partly filled 4f shell in the core.", "The remaining notes are on the crystal's structure and ground state.", "Er is calculated as trivalent, with its 4f electrons held in the core, so their moment and levels are left out. Its PAW file is pslibrary's, regenerated with an added f projector that was set by agreement with VASP.", "The gap in r²SCAN+rVV10 is usually too narrow, but the 4f levels that are left out, above all Pr's and Tb's, can really lie inside a wide gap, and make the real one narrower still."], "structure": {"origin_choice": 2, "cell": {"a": 3.926, "b": 5.295, "c": 7.424}, "sites": [["Er", "2a", 0.25, 0.25, 0.153], ["S", "2b", 0.25, 0.75, 0.099], ["Cl", "2b", 0.25, 0.75, 0.6121]], "relaxed_in": "r²SCAN+rVV10", "starting_structure": "a calculated one from the Materials Project"}, "values": {"has_imaginary_modes": false, "highest_frequency_cm-1": 358, "optical_frequencies_at_gamma_cm-1": [67, 69, 83, 85, 107, 179, 205, 205, 223, 224, 232, 250, 264, 267, 323], "highest_longitudinal_frequency_at_gamma_cm-1": 358, "frequencies_at_zone_boundary_cm-1": {"q = (0, 0, 1/2)": [20, 24, 35, 63, 64, 86, 87, 107, 181, 195, 213, 223, 237, 250, 257, 258, 289, 323], "q = (0, 1/2, 1/2)": [52, 52, 54, 54, 90, 90, 134, 134, 195, 195, 213, 213, 241, 241, 249, 249, 346, 346], "q = (0, 1/2, 0)": [53, 53, 55, 55, 87, 87, 138, 138, 195, 195, 213, 213, 231, 231, 251, 251, 348, 348], "q = (1/2, 0, 1/2)": [59, 59, 68, 68, 88, 88, 123, 123, 201, 201, 235, 235, 242, 242, 260, 260, 289, 289], "q = (1/2, 0, 0)": [59, 59, 68, 68, 88, 88, 124, 124, 203, 203, 216, 216, 252, 252, 265, 265, 289, 289], "q = (1/2, 1/2, 1/2)": [62, 62, 89, 89, 103, 103, 150, 150, 214, 214, 223, 223, 232, 232, 240, 240, 336, 336], "q = (1/2, 1/2, 0)": [67, 67, 86, 86, 101, 101, 152, 152, 211, 211, 212, 212, 233, 233, 250, 250, 336, 336]}, "dispersion_cm-1": {"(ζ, 0, 0)": {"ζ = 0": [0, 0, 0, 67, 69, 83, 85, 107, 205, 205, 223, 224, 232, 250, 264, 267, 290, 323], "ζ = 1/8*": [18, 28, 45, 71, 79, 82, 85, 106, 205, 209, 222, 227, 229, 256, 261, 264, 289, 321], "ζ = 1/4*": [33, 50, 74, 75, 82, 86, 101, 102, 206, 209, 219, 222, 241, 255, 258, 269, 284, 312], "ζ = 3/8*": [47, 61, 69, 75, 80, 95, 113, 119, 204, 205, 217, 218, 251, 252, 258, 275, 280, 300], "ζ = 1/2": [59, 59, 68, 68, 88, 88, 124, 124, 203, 203, 216, 216, 252, 252, 265, 265, 289, 289]}, "(0, ζ, 0)": {"ζ = 0": [0, 0, 0, 67, 81, 83, 85, 107, 179, 205, 205, 223, 224, 232, 264, 267, 323, 358], "ζ = 1/8*": [11, 20, 36, 66, 80, 88, 93, 107, 180, 204, 205, 223, 225, 232, 262, 263, 329, 358], "ζ = 1/4*": [25, 36, 59, 64, 79, 98, 104, 117, 184, 203, 207, 220, 226, 232, 254, 259, 338, 357], "ζ = 3/8*": [40, 47, 60, 61, 82, 93, 126, 134, 189, 200, 209, 217, 229, 232, 250, 255, 344, 353], "ζ = 1/2": [53, 53, 55, 55, 87, 87, 138, 138, 195, 195, 213, 213, 231, 231, 251, 251, 348, 348]}, "(0, 0, ζ)": {"ζ = 0": [0, 0, 0, 67, 69, 83, 85, 107, 179, 205, 205, 223, 232, 250, 257, 264, 287, 323], "ζ = 1/8*": [7, 8, 13, 67, 68, 84, 85, 107, 179, 201, 208, 223, 232, 250, 257, 264, 287, 323], "ζ = 1/4*": [14, 15, 24, 65, 67, 84, 86, 107, 180, 198, 211, 223, 234, 250, 257, 262, 288, 323], "ζ = 3/8*": [18, 21, 32, 63, 65, 85, 87, 107, 181, 196, 212, 223, 236, 250, 257, 259, 288, 323], "ζ = 1/2": [20, 24, 35, 63, 64, 86, 87, 107, 181, 195, 213, 223, 237, 250, 257, 258, 289, 323]}}, "density_of_states": {"bin_width_cm-1": 20, "percent_of_modes": [0, 3, 6, 11, 14, 5, 5, 1, 0, 2, 15, 14, 12, 2, 1, 2, 5, 3]}, "mean_frequency_cm-1": 175, "mean_frequency_by_element_cm-1": {"Er": 107, "S": 249, "Cl": 169}, "debye_temperature_of_the_mean_frequency_K": 335, "widest_gap_cm-1": 27, "branch_groups": [{"branches": 8, "range_cm-1": [0, 152], "kinetic_energy_percent": {"Er": 64, "Cl": 31}}, {"branches": 10, "range_cm-1": [179, 358], "kinetic_energy_percent": {"S": 56, "Cl": 35}}], "zero_point_energy_meV_per_atom": 32.5, "vibrational_free_energy_meV_per_atom": {"50 K": 32, "100 K": 27, "200 K": 7, "298 K": -23, "600 K": -160, "1000 K": -400}, "vibrational_entropy_J_per_K_mol_atoms": {"50 K": 4.7, "100 K": 12.5, "200 K": 25.4, "298 K": 34.4, "600 K": 51.1, "1000 K": 63.7}, "isochoric_heat_capacity_J_per_K_mol_atoms": {"50 K": 7.7, "100 K": 15.2, "200 K": 21.4, "298 K": 23.2, "600 K": 24.5, "1000 K": 24.8}, "isochoric_specific_heat_at_298_K_J_per_g_K": 0.297, "mean_on_site_force_constant_N_per_m": {"Er": 153, "S": 125, "Cl": 71}, "rms_displacement_along_one_axis_at_298_K_Å": {"Er": 0.101, "S": 0.101, "Cl": 0.137}, "rms_displacement_along_one_axis_at_0_K_Å": {"Er": 0.036, "S": 0.051, "Cl": 0.061}, "rms_displacement_by_axis_at_298_K_Å": {"Er": {"a": 0.088, "b": 0.085, "c": 0.125}, "S": {"a": 0.1, "b": 0.077, "c": 0.12}, "Cl": {"a": 0.112, "b": 0.174, "c": 0.116}}}, "ground_state": {"method": "r²SCAN+rVV10", "program": "our DFT code", "energy_above_hull_meV_per_atom": 0, "magnetic_order_without_4f_moments": "none"}, "notes_on_the_results": {"notes": ["The zone's boundary is listed only where a wave doubles the cell. The softest mode there has 83% of its kinetic energy on Er and 15% on S, and moves the atoms mostly along b."]}, "run_times": {"this_property": ["Our DFT code, r²SCAN+rVV10 single point, 7 runs (6 atoms, 128 k-points): 14 to 28 s each on 4 vCPUs (AMD EPYC), summing to 2.4 min.", "Our DFT code, r²SCAN+rVV10 single point, 30 runs: from 10 s (12 atoms, 64 k-points) to 35 s (24 atoms, 32 k-points) on 16 vCPUs (AMD EPYC), summing to 7.9 min.", "Our DFT code, r²SCAN DFPT permittivity and Born charges with their ground state (6 atoms, 72 k-points, 192-point k-mesh for the field's response in a reduced basis, 576-point k-mesh for the sum of the electric susceptibility): 88 s on 4 vCPUs (AMD EPYC).", "phonopy, phonon spectrum and thermal properties from given force constants (6 atoms): 2 s on 4 vCPUs (AMD EPYC).", "phonopy, phonon density of states from given force constants (6 atoms): 2 s on 4 vCPUs (AMD EPYC).", "phonopy, phonon dispersion from given force constants (6 atoms): 2 s on 4 vCPUs (AMD EPYC).", "Together these used 2.4 vCPU-hours."]}}